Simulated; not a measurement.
{"formula": "Ba2Cd3In", "space_group": "Cm", "property": "orbital make-up of the electronic states", "method": {"name": "r²SCAN, with Löwdin's projections of the states", "program": "our DFT code", "known_error": "In our tests on 61 crystals, our DFT code and VASP agreed within 0.05 eV on a centre and 1 point on a share nine times in ten, but another choice of orbitals often changes a share by 10 to 60% of itself, and typically moves a centre by 0.1 eV, or by 0.3 for an early metal's d and 0.7 for a metal's p."}, "notes": ["Our DFT code projects the states on free atoms' orbitals, made orthogonal by Löwdin's method, and our own script averages over energy, so counts and shares are approximate.", "A shell's centre is the mean energy of the middle 80% of its filled states, over all its element's atoms, and its marks are the means around their 10% and 90% points. Its count includes its share of the bonds, so a formally empty shell has one too.", "In our tests against measurement (in arXiv:1505.05245 and arXiv:2007.11150), r²SCAN put the d states of Zn and Cd 1.6 to 3.2 eV too high.", "Energies are from the Fermi level, and states are counted down to −17 eV. A shell may have gaps between its marks, so its centre is a mean and needn't be a level. Weight in a distant band can pull a mark far out, and the centre too.", "Densities of states are of both spins, and are converged to about 5%, except beside narrow peaks and in dips. Those at the Fermi level are averaged over about 0.1 eV, so beside a steep edge they take in its tail.", "The rest of the states lies in shells that aren't named, such as most elements' outer s, or in no orbital, as between the atoms. Most metals' empty p shells aren't projected on, so their neighbours' counts and shares take in part of that weight.", "The empty d shell of Ba is projected on for the shares, and not for the counts.", "The d shell of Ba is wide enough to take in part of the neighbours' states, so its weight at the Fermi level can be too high.", "These states are calculated without spin–orbit coupling, which would split Ba 5p and In 5p."], "structure": {"cell": {"a": 12.185, "b": 5.196, "c": 8.548, "beta": 134.18}, "sites": [["Ba", "2a", 0, 0, 0], ["Ba", "2a", 0.0921, 0, 0.5982], ["Cd", "2a", 0.3784, 0, 0.562], ["Cd", "2a", 0.7062, 0, 0.4046], ["Cd", "2a", 0.7101, 0, 0.0166], ["In", "2a", 0.3814, 0, 0.1987]], "relaxed_in": "r²SCAN", "starting_structure": "a calculated one from the Open Quantum Materials Database"}, "values": {"filled_shells": {"Ba 5p": {"electrons_per_atom": 6.0, "centre_eV": -14.12, "lower_mark_eV": -14.3, "upper_mark_eV": -13.9}, "Cd 4d": {"electrons_per_atom": 10.0, "centre_eV": -8.96, "lower_mark_eV": -9.2, "upper_mark_eV": -8.6}, "In 5s": {"electrons_per_atom": 1.7, "centre_eV": -5.08, "lower_mark_eV": -7.0, "upper_mark_eV": -2.2}, "In 5p": {"electrons_per_atom": 3.5, "centre_eV": -1.43, "lower_mark_eV": -5.0, "upper_mark_eV": -0.2}}, "states_at_the_fermi_level_per_eV_per_atom": 0.62, "mean_states_per_eV_per_atom_in_ranges_from_the_fermi_level": {"−1.5 to 0 eV": 0.58, "−0.3 to 0 eV": 0.68, "0 to 0.3 eV": 0.65, "0 to 1.5 eV": 0.58}, "shares_at_the_fermi_level_percent": {"Ba 5d": 44, "In 5p": 22, "In 5s": 1, "Cd 4d": 1, "the rest": 33}, "states_at_the_fermi_level_per_eV_per_atom_of_its_element": {"Ba 5d": 0.81, "Cd 4d": 0.006, "In 5s": 0.032, "In 5p": 0.84}}, "ground_state": {"method": "r²SCAN", "program": "our DFT code", "energy_above_hull_meV_per_atom": 2, "magnetic_order": "none"}, "notes_on_the_results": {"notes": ["Within 1.5 eV of the Fermi level the density of states, per eV and atom and averaged over about 0.1 eV, is highest (1.01) at +1.25 eV. Within 1.5 eV of the Fermi level it is lowest (0.23) at +0.85 eV."]}, "run_times": {"this_property": ["Our DFT code, r²SCAN single point with density of states, 2 runs (6 atoms, 8×8×8 k-mesh, 15×15×15 k-mesh for the density of states): 96 s to 2.1 min each on 16 vCPUs (Intel Xeon).", "Of these, the runs added for the analysis of the shells (methods run: r²SCAN) used 34 vCPU-minutes.", "Of these, the runs added for the analysis of the Fermi level (methods run: r²SCAN) used 26 vCPU-minutes.", "A calculation may also rest on runs that weren't added for it."]}}